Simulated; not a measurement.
{"formula": "Sc8Ge3Te4Se", "space_group": "R-3m", "property": "optical response and colour of a metal", "method": {"name": "r²SCAN", "program": "dft", "known_error": "In our tests on 21 metals, its reflectance near 633 nm missed the measured one by 4 percentage points in the median, but by 19 to 28 in copper, TiN and AuAl₂, and in an earlier test by 38 in VN."}, "notes": ["The spectrum is that of independent particles, without local fields or spin–orbit coupling. The free electrons' damping isn't calculated, but taken as 0.1 eV. The transitions between bands are smeared by 0.1 eV, and their lifetimes, which would smooth peaks and dips, are left out.", "A reflectance is a flat surface's at normal incidence, and the colour is that of its mirror reflection in daylight. They and ε are means over polarisations. The film is free-standing and has that mean ε, and the sunlight is AM1.5G. The sphere is far smaller than the wavelength, and a value for a range is a mean over photon energy.", "The lowest plasmon is taken as the first energy at which ε₁ rises through zero with an ε₂ under 2, or under 5 if that zero is sharp. The strongest peak of energy loss can lie far higher. Over 8 eV ε₁ often grazes zero, so the plasmon can be many eV wide, and another zero could have counted. Its energy hasn't been tested against measurement."], "values": {"unscreened_plasma_energy_of_free_electrons_eV": 3.09, "least_unscreened_plasma_energy_over_polarisations_eV": 2.7, "polarisation_of_plasmon_and_onset": "across c", "lowest_plasmon_eV": 16.61, "interband_onset_eV": null, "reflectance_percent": {"450 nm": 37, "550 nm": 36, "633 nm": 43, "650 nm": 44}, "permittivity_at_633_nm": {"ε1": 4.9, "ε2": 14}, "interband_ε2": {"0.5 eV": 2.8, "0.75 eV": 2.8, "1 eV": 7.0, "1.25 eV": 11, "1.5 eV": 13, "2 eV": 13, "3 eV": 10, "5 eV": 7.7}, "colour_CIELAB": {"L*": 68, "a*": 5, "b*": 1, "C*": 5}, "sunlight_absorbed_by_an_opaque_piece_percent": 59, "daylight_through_a_10_nm_film_percent": 38, "width_of_hyperbolic_range_eV": 0.0, "absorption_of_a_small_sphere_in_water_um2_per_um3": {"400 to 700 nm": 15, "700 to 1350 nm": 5.1}, "mean_interband_ε2_from_800_to_2500_nm": 7.2}, "structure": {"cell": {"a": 8.017, "c": 20.031}, "sites": [["Sc", "6c", 0, 0, 0.2393], ["Sc", "18h", 0.1622, 0.8378, 0.0943], ["Ge", "9d", 0.5, 0, 0.5], ["Te", "3a", 0, 0, 0], ["Te", "9e", 0.5, 0, 0], ["Se", "3b", 0, 0, 0.5]], "relaxed_in": "r²SCAN", "starting_structure": "a calculated one from the Alexandria database"}, "ground_state": {"method": "r²SCAN", "program": "dft", "energy_above_hull_meV_per_atom": 0, "magnetic_order": "none"}, "notes_on_the_results": {"notes": ["The free electrons' plasma energy is 3.09 eV (3.3 across c and 2.7 along c). The plasmon is given for light polarised across c, where the crystal conducts best. That polarisation's ε₁ first rises through zero at 0.78 eV, but with an ε₂ of 6.0 that is too damped to count as a plasmon. The lowest zero that is sharp, or has little loss, is the plasmon at 16.61 eV. By axis, the lowest plasmons are: none under 8 eV (a zero at 0.78 eV is too damped) across c and 0.65 eV along c.", "Up to 8 eV, the mean ε₂ of the transitions between bands has a local peak of 15 at 1.8 eV. For light polarised across c, the ε₂ of the transitions between bands is already over 1 at 0.3 eV, the lowest energy that is looked at, so no onset is given. A clear window, in which it stays under 1 just above the plasmon, is looked for only where the plasmon lies under 5 eV.", "Between 0.5 and 5 eV, a small sphere of it in water absorbs with its most prominent peak at 0.73 eV, where its cross-section for each volume is 9.6 μm² per μm³ and ε is −3.2 + 6.1i for the polarisation that absorbs most. By 5 eV that cross-section has risen further, to 58. The sphere's plasmon needs ε₁ near −3.5 and a small ε₂.", "From 4.73 eV to 5.93 eV, ε₁ is negative for one polarisation and positive for another, and that is the widest of several such stretches. But to count as hyperbolic it has to be larger in size than ε₂ in both, and no such range is 0.05 eV wide. Within that stretch it comes nearest at 5.61 eV, where ε is −0.50 + 6.9i across c and 0.55 + 7.8i along c."]}, "run_times": {"this_property": ["r²SCAN single point with independent-particle optics (16 atoms, 6×6×6 k-mesh, 251 bands, k·p interpolation between the k-points): 3.1 min on 4 vCPUs (Intel Xeon)."]}}